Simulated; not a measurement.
{"formula": "LaAg3(CN)6·3H2O", "space_group": "P6_3/mcm", "property": "refractive index and optical absorption", "method": {"name": "r²SCAN+rVV10 by independent particles, moved to HSE06's gap, without excitons, local fields, phonons or spin–orbit coupling", "program": "dft", "known_error": "In our tests on 54 crystals with direct gaps over 1.2 eV, it missed the refractive index measured below the gap by 3% on average, while Abbe numbers were about a quarter too high, and absorption near the edge was often only half the measured."}, "notes": ["r²SCAN+rVV10 misplaces the f levels of La, so the transitions from or to them are unreliable.", "The onsets share the error of HSE06's gap. In our tests on 80 compounds of Cu or Ag, HSE06 missed the measured gap by 0.35 eV on average, and was usually too narrow.", "The remaining notes are on the crystal's structure and ground state.", "r²SCAN+rVV10 puts Cu's and Ag's filled d levels too high, so such a compound's gap is typically 0.6 to 1.1 eV too narrow, and can close."], "caution": "The crystal's structure or ground state is in some doubt; see the notes after the results.", "structure": {"cell": {"a": 6.389, "c": 19.421}, "sites": [["Ag", "6f", 0.5, 0, 0], ["La", "2a", 0, 0, 0.25], ["C", "12k", 0.3563, 0, 0.0939], ["O", "6g", 0.6112, 0, 0.25], ["N", "12k", 0.279, 0, 0.148], ["H", "12k", 0.4797, 0, 0.7098]], "relaxed_in": "r²SCAN+rVV10", "starting_structure": "a measured one from the Crystallography Open Database"}, "values": {"refractive_index_at_long_wavelengths": 1.85, "electronic_permittivity": 3.43, "refractive_index_at_589_nm": 1.93, "refractive_index_at_589_nm_by_polarisation": {"across c": 1.9, "along c": 1.98}, "birefringence_at_long_wavelengths": 0.127, "birefringence_at_589_nm": 0.08, "abbe_number": 12, "onset_of_direct_absorption_at_1_per_μm_eV": 3.25, "onset_above_band_gap_eV": 0.01, "onset_of_direct_absorption_at_10_per_μm_eV": 3.32, "direct_absorption_at_589_nm_per_μm": 0, "efficiency_of_an_ideal_solar_cell_0.5_μm_thick_by_direct_absorption_percent": 2.6}, "measured": ["Measured: refractive index 1.699 (at 589 nm, greatest principal value).", "Measured: refractive index 1.66 (at 589 nm, least principal value)."], "ground_state": {"method": "r²SCAN+rVV10", "program": "dft", "energy_above_hull_meV_per_atom": 321, "magnetic_order": "none"}, "notes_on_the_results": {"notes": ["Every transition is moved up by 0.79 eV, which makes the least direct gap 3.24 eV, as in HSE06. That is also its band gap.", "The transition across r²SCAN+rVV10's least direct gap, at Γ, is forbidden or nearly so: its Kane energy 2|p|²/m is under 0.01 eV. The first transition at that point whose mean Kane energy is 1 eV or more lies 0.04 eV higher. But absorption is strong just above that gap, so the transition across the least direct gap doesn't describe the edge.", "Some polarisation reaches 1 per μm at 3.25 eV, and at 3.83 eV all of them do, a spread of 0.58 eV. By axis, it is first reached at 3.25 eV across c and 3.83 eV along c.", "Up to 10 eV, the mean ε₂, smoothed by 0.1 eV, has peaks of 3.5 at 4.0 eV, 2.9 at 6.8 eV and 3.2 at 9.0 eV.", "The remaining notes are on the crystal's structure and ground state.", "Its volume ends 7% smaller than in the measured structure from which it began."]}, "run_times": {"this_property": ["HSE06 single point with band energies (50 atoms, 32 k-points, bands at 3 k-points): 50 s on 32 vCPUs (AMD EPYC).", "r²SCAN+rVV10 single point with independent-particle optics (50 atoms, 50 k-points, 317 bands, k·p interpolation between the k-points): 58 s on 16 vCPUs (AMD EPYC).", "r²SCAN+rVV10 single point with independent-particle optics (50 atoms, 50 k-points, 1 k-point for the optics, 94 empty bands): 29 s on 16 vCPUs (AMD EPYC).", "Together these used 50 vCPU-minutes."]}}